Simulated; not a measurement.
{"formula": "RbTl2MnCl5", "space_group": "I4/mcm", "property": "altermagnetism and spin splitting", "method": {"name": "r²SCAN+U+rVV10 (U = 1.7 eV on Mn)", "program": "dft", "known_error": "Its classing of a given order agreed with a second analysis for all 137 antiferromagnets in our tests, so it is as sure as the calculated order and structure."}, "notes": ["The values leave out spin–orbit coupling.", "The remaining notes are on the crystal's structure and ground state.", "In our tests on five chlorides and bromides, the gap in r²SCAN with a U was up to 1.5 eV too narrow.", "With spin–orbit coupling a gap in r²SCAN+U+rVV10 is usually too narrow, so it needn't be nearer the real one than the gap without.", "r²SCAN+U+rVV10 can choose the wrong magnetic order, or give one to a crystal that really has none."], "structure": {"cell": {"a": 8.273, "c": 14.864}, "sites": [["Rb", "4a", 0, 0, 0.25], ["Tl", "8h", 0.1558, 0.6558, 0], ["Mn", "4b", 0, 0.5, 0.25], ["Cl", "4c", 0, 0, 0], ["Cl", "16l", 0.1587, 0.6587, 0.3477]], "relaxed_in": "r²SCAN+U+rVV10 (U = 1.7 eV on Mn)", "starting_structure": "a calculated one from the Alexandria database"}, "values": {"is_altermagnet": false, "largest_spin_moment_within_a_sphere_μB": 4.31}, "ground_state": {"method": "r²SCAN+U+rVV10", "program": "dft", "energy_above_hull_meV_per_atom": 19, "magnetic_order": "antiferromagnetic"}, "notes_on_the_results": {"notes": ["In the calculated order, spins are opposed in all of the Mn–Mn pairs at 5.85 Å and in all at 7.43 Å. The real crystal's pattern can be another.", "It isn't an altermagnet, since an inversion takes one spin's atoms to the other's, which makes the two spins' bands the same at every k-point. None of the orders that were searched is one."]}}